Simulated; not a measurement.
{"formula": "RhH", "space_group": "Fm-3m", "property": "surface energy and work function", "of": {"face": "(1 1 1)", "termination": "half a plane of H, with Rh at 1.16 Å beneath it as cut"}, "method": {"name": "r²SCAN on a slab", "program": "dft", "known_error": "In our r²SCAN tests on four faces of Fe and Ni, work functions were 0.25 to 1.0 eV too low, and Fe's mean surface energy matched measurement; other magnets' are untested."}, "notes": ["The slab was started in the crystal's magnetic order, and no other was tried at the face.", "The surface stress is rough: in our test on one face of a metal, it went from 0.8 to 1.9 N/m with the mesh and the thickness.", "The moments are sizes, for each element's outermost atoms, however deep those lie. Each is within a sphere whose radius is about 0.4 of its atom's shortest bond, so a change in that bond at the face changes the value by that alone.", "The cut leaves half of one plane on each side, and a face that ends in a whole plane can have very different values.", "The cut breaks 42.9 Rh–H (2.01 Å) and 42.9 Rh–Rh (2.84 Å) bonds per nm², for the two new faces together.", "The slab is bare and stoichiometric. A learned potential (PET-OMat) chose its cut and starting positions, from which r²SCAN relaxed it, with its middle held. A reconstruction may have been missed, and no other thickness was tried.", "The remaining notes are on the crystal's structure and ground state.", "r²SCAN can give a metal moments that are too large, or that the real one lacks, and can choose the wrong order."], "caution": "The crystal's structure or ground state is in some doubt; see the notes after the results.", "structure": {"cell": {"a": 4.02}, "sites": [["Rh", "4a", 0, 0, 0], ["H", "4b", 0.5, 0.5, 0.5]], "relaxed_in": "r²SCAN", "starting_structure": "a calculated one from the Materials Project", "slab": {"atoms": 28, "thickness_A": 16.2, "surface_cell": {"a": 2.84, "b": 4.92, "gamma": 90.0}}}, "values": {"surface_energy_J_per_m2": 1.27, "work_function_eV": 5.27, "tensile_surface_stress_averaged_over_directions_N_per_m": 2.4, "outer_atoms_move_out_from_slab_middle_A": {"H": -0.32}, "moment_within_spheres_of_topmost_atoms_μB": {"Rh": 0.47}, "their_moment_within_spheres_in_the_crystal_μB": {"Rh": 0.63}}, "ground_state": {"method": "r²SCAN", "program": "dft", "energy_above_hull_meV_per_atom": 73, "magnetic_order": "ferromagnetic"}, "notes_on_the_results": {"notes": ["Another cut of this face gives 1.26 J/m², as the mean of its two sides.", "The remaining notes are on the crystal's structure and ground state.", "The ground state leaves out spin–orbit coupling, which is strong on Rh, and can change or remove the moments, and with them the order and any gap."]}, "run_times": {"this_property": ["The learned potential PET-OMat, first guess at the structure, which DFT may not use (2 atoms): 7 s on 4 vCPUs (Intel Xeon).", "The learned potential PET-OMat, screening and relaxations of candidate slabs, 3 runs (at most 96 atoms): from 23 s (1 face) to 88 s (7 faces) on 16 vCPUs, summing to 2.4 min.", "r²SCAN relaxation in a fixed cell, 5 runs (spin-polarised, cell with vacuum): from 11 s (14 atoms, 169 k-points, 4 steps) to 52 s (32 atoms, 65 k-points, 5 steps) on 16 vCPUs (AMD EPYC), summing to 2.1 min.", "r²SCAN single point, 6 runs (spin-polarised): from 12 s (14 atoms, 361 k-points, cell with vacuum) to 1.8 min (28 atoms, 209 k-points, cell with vacuum) on 16 vCPUs, summing to 4.3 min.", "r²SCAN single point, 4 runs (spin-polarised): from 40 s (2 atoms, 10,108 k-points) to 99 s (4 atoms, 5,852 k-points) on 4 vCPUs (Intel Xeon), summing to 4.5 min.", "Together these used 2.7 vCPU-hours.", "These runs were for 5 cuts of its faces together."]}}